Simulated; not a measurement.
{"title": "The residual resistivity of amorphous Mo65C35", "composition, at.%": {"Mo": 65.0, "C": 35.0}, "series": ["The residual resistivity of amorphous Mo–C"], "method": "The Kubo–Greenwood formula, summed by our own script on the levels and velocities of plane-wave PAW DFT in VASP 6.6.1, in r²SCAN, PBEsol and LDA, all on structures that PBEsol relaxed at 520 eV on 2×2×2 k-points. Each method has one self-consistent run on each cell, on 8 other inequivalent k-points, at 400 eV, with a Gaussian smearing of 0.1 eV and the PBE PAW datasets C and Mo. The runs have no spin, and no moments were tried. A periodic cell conducts perfectly by itself, so each one's conductivity, as a mean over directions, was summed with an added scattering rate η of 0.1 to 0.5 eV (a Lorentzian's half width), and fitted to 1/(ρ + aη) + cη. The result is the cells' mean ρ, and the extrapolation is our own. The atoms are at rest, so it leaves out phonons, as well as grain boundaries, surfaces, spin–orbit coupling and localisation beyond the cell.", "structures found by": "Three glasses of 140 atoms in a cube were quenched on the learned potential PET-MAD-XS, which has no spin, with every mass set to 40 u. Each random packing was held at 4200 K for 4 ps, cooled to 1260 K at a fixed volume, in 5 or 20 ps, and then further at zero pressure. The learned potential PET-MAD relaxed its atoms, and PBEsol then relaxed those and its volume. That is a far faster quench than any real one, and a deposited film may be less dense, differently ordered, partly crystalline or of several phases.", "our tests": "We haven't tested the size of the glass's cell, or the speed of its quench.", "lab check": "This method missed its lab check on glasses. r²SCAN (or PBEsol, for one with moments) was off by a factor of 1.5 on average, where our limit for passing is 1.35, against the measured resistivities of 14 amorphous alloys of transition metals with Si, Al or N. It was too low for 12 of them, and sevenfold too low for the richest in Si. It also put two of Ti with Si in the wrong order, among three pairs that differ only in composition. All were of two elements, only one had N, and none had Cu, Ru, Rh, Ir, B, C, O or two transition metals.", "results": {"r²SCAN": {"the residual resistivity, in µΩ·cm": 139, "the same from each cell alone, µΩ·cm": [133, 137, 147], "the same from η of 0.2 to 0.6 eV, µΩ·cm": 139, "states at the Fermi level, per eV and atom": 0.52}, "PBEsol": {"the residual resistivity, in µΩ·cm": 135, "the same from each cell alone, µΩ·cm": [131, 134, 141], "the same from η of 0.2 to 0.6 eV, µΩ·cm": 134, "states at the Fermi level, per eV and atom": 0.56}, "LDA": {"the residual resistivity, in µΩ·cm": 135, "the same from each cell alone, µΩ·cm": [130, 134, 140], "the same from η of 0.2 to 0.6 eV, µΩ·cm": 134, "states at the Fermi level, per eV and atom": 0.56}}, "the methods' range, as % of their mean": 3, "each element's rough share of the states at the Fermi level within the atoms' spheres, in r²SCAN, %": {"Mo": 95, "C": 5}, "the relaxed cells, in PBEsol": {"density, g/cm³": 9.07, "shortest and typical distance from an atom of the first element to the nearest of the second, Å": {"C–C": [1.44, 2.88], "C–Mo": [1.96, 2.07], "Mo–Mo": [2.47, 2.66]}}, "the first cell": {"vectors, Å": [[11.956, 0.0, 0.0], [0.0, 11.956, 0.0], [0.0, 0.0, 11.956]], "atoms, Å": [["C", 6.28, 3.77, 9.28], ["C", 6.41, 0.8, 8.87], ["C", 0.92, 5.53, 4.58], ["C", 9.35, 3.9, 8.72], ["C", 2.96, 0.17, 8.74], ["C", 1.48, 11.44, 3.63], ["C", 3.4, 0.21, 1.16], ["C", 7.88, 7.89, 1.9], ["C", 5.83, 6.15, 0.4], ["C", 3.46, 1.84, 11.15], ["C", 4.27, 9.72, 5.45], ["C", 3.55, 4.19, 6.07], ["C", 10.27, 3.68, 11.69], ["C", 10.12, 6.92, 4.59], ["C", 11.83, 1.77, 9.47], ["C", 6.53, 2.16, 11.74], ["C", 3.94, 0.79, 5.5], ["C", 6.52, 11.12, 2.6], ["C", 4.12, 7.17, 8.4], ["C", 0.78, 2.35, 4.51], ["C", 1.56, 10.44, 11.22], ["C", 6.9, 8.28, 5.88], ["C", 10.13, 3.81, 4.76], ["C", 1.34, 8.42, 3.09], ["C", 11.61, 6.67, 1.0], ["C", 6.3, 9.7, 8.83], ["C", 8.77, 9.75, 9.38], ["C", 9.3, 11.33, 6.93], ["C", 7.83, 1.29, 3.63], ["C", 10.78, 9.22, 11.73], ["C", 6.93, 5.34, 3.42], ["C", 1.21, 3.34, 1.84], ["C", 6.97, 5.23, 6.54], ["C", 1.82, 5.53, 10.95], ["C", 4.84, 10.18, 11.22], ["C", 8.57, 4.04, 2.19], ["C", 6.72, 11.29, 5.52], ["C", 8.07, 11.35, 0.03], ["C", 4.47, 8.98, 2.73], ["C", 0.33, 5.28, 7.47], ["C", 4.79, 2.19, 2.87], ["C", 3.52, 3.57, 8.92], ["C", 8.56, 6.74, 9.35], ["C", 3.13, 5.56, 1.96], ["C", 11.94, 0.49, 1.08], ["C", 0.51, 9.92, 8.35], ["C", 10.11, 9.91, 4.61], ["C", 6.22, 2.88, 5.21], ["C", 7.17, 2.57, 6.25], ["Mo", 11.85, 0.81, 3.24], ["Mo", 8.38, 9.84, 5.78], ["Mo", 10.45, 9.87, 8.05], ["Mo", 4.84, 10.69, 1.42], ["Mo", 7.05, 7.38, 3.79], ["Mo", 7.72, 2.37, 8.33], ["Mo", 5.03, 11.28, 9.15], ["Mo", 5.1, 2.19, 9.81], ["Mo", 11.16, 5.5, 5.74], ["Mo", 9.41, 2.46, 3.21], ["Mo", 3.06, 8.97, 11.68], ["Mo", 4.99, 8.43, 9.81], ["Mo", 3.0, 7.63, 2.24], ["Mo", 5.33, 3.8, 7.3], ["Mo", 11.37, 3.4, 8.08], ["Mo", 3.45, 11.22, 6.85], ["Mo", 2.95, 5.36, 4.21], ["Mo", 1.71, 0.81, 5.39], ["Mo", 8.82, 4.0, 6.48], ["Mo", 3.14, 5.97, 6.94], ["Mo", 4.13, 2.72, 4.77], ["Mo", 1.56, 7.59, 5.08], ["Mo", 1.47, 3.78, 5.96], ["Mo", 5.56, 5.14, 4.98], ["Mo", 10.35, 5.05, 1.3], ["Mo", 4.75, 1.87, 0.84], ["Mo", 10.23, 5.96, 8.24], ["Mo", 10.95, 11.52, 5.7], ["Mo", 8.44, 6.75, 6.04], ["Mo", 3.29, 0.63, 3.14], ["Mo", 9.7, 7.67, 0.76], ["Mo", 7.87, 10.0, 1.56], ["Mo", 11.81, 6.4, 10.84], ["Mo", 5.9, 0.63, 4.01], ["Mo", 0.61, 8.49, 1.02], ["Mo", 2.44, 7.23, 9.71], ["Mo", 9.85, 10.88, 10.72], ["Mo", 10.81, 10.44, 1.42], ["Mo", 5.73, 6.9, 7.07], ["Mo", 7.78, 8.34, 8.18], ["Mo", 1.07, 9.97, 6.38], ["Mo", 7.2, 0.82, 1.55], ["Mo", 0.84, 0.24, 7.96], ["Mo", 0.31, 3.71, 10.79], ["Mo", 7.1, 9.79, 10.82], ["Mo", 2.88, 9.88, 3.96], ["Mo", 2.39, 10.06, 9.06], ["Mo", 11.73, 6.85, 3.16], ["Mo", 7.68, 5.8, 1.39], ["Mo", 9.47, 8.45, 3.32], ["Mo", 7.46, 5.23, 8.55], ["Mo", 6.95, 6.94, 10.74], ["Mo", 9.71, 8.14, 10.2], ["Mo", 9.27, 11.47, 3.44], ["Mo", 9.11, 5.29, 3.75], ["Mo", 5.77, 0.89, 6.76], ["Mo", 0.3, 9.04, 10.23], ["Mo", 8.4, 0.87, 5.76], ["Mo", 7.74, 11.24, 8.3], ["Mo", 1.9, 1.73, 0.64], ["Mo", 9.71, 0.62, 0.85], ["Mo", 0.14, 0.19, 10.95], ["Mo", 3.17, 3.5, 2.27], ["Mo", 10.24, 0.73, 8.21], ["Mo", 3.31, 8.55, 7.01], ["Mo", 11.4, 2.58, 1.09], ["Mo", 3.21, 2.01, 7.39], ["Mo", 11.95, 3.91, 3.52], ["Mo", 4.44, 7.63, 4.65], ["Mo", 3.27, 11.72, 11.04], ["Mo", 1.58, 11.11, 1.44], ["Mo", 5.83, 9.88, 6.8], ["Mo", 6.14, 4.34, 11.38], ["Mo", 5.13, 5.7, 2.34], ["Mo", 4.69, 5.38, 9.32], ["Mo", 1.3, 5.29, 1.05], ["Mo", 2.03, 1.98, 9.65], ["Mo", 0.57, 7.46, 7.87], ["Mo", 1.74, 4.74, 8.88], ["Mo", 5.95, 9.78, 4.02], ["Mo", 5.8, 8.11, 1.23], ["Mo", 9.82, 2.3, 10.21], ["Mo", 11.04, 2.21, 5.73], ["Mo", 3.22, 3.88, 11.17], ["Mo", 9.3, 5.17, 10.63], ["Mo", 10.83, 8.35, 5.9], ["Mo", 7.64, 0.85, 10.64], ["Mo", 6.61, 3.22, 3.11], ["Mo", 3.79, 6.33, 11.87], ["Mo", 8.36, 3.08, 0.46], ["Mo", 0.03, 9.87, 3.66]]}, "notes_on_the_results": {"doubts": ["Up to 8 of a cell's light atoms ended within 1.6 Å of another, and so are bonded to each other.", "A glass began to crystallise in its first quench, and was cooled again faster."]}, "run_times": ["melting and quenching, on the learned potential PET-MAD-XS, 3 runs (140 atoms): 1,492 to 1,719 s each on 4 vCPUs (AMD EPYC).", "relaxations with the learned potential PET-MAD, and not DFT, 3 runs (140 atoms): 30 to 43 s each on 4 vCPUs (Intel Xeon).", "PBEsol relaxation, in VASP, 4 runs (140 atoms): 743 to 1,793 s each on 32 vCPUs (AMD EPYC, Intel Xeon).", "r²SCAN single point with optical matrix elements, in VASP, 3 runs (140 atoms): 567 to 1,054 s each on 32 vCPUs (AMD EPYC, Intel Xeon).", "PBEsol single point with optical matrix elements, in VASP, 3 runs (140 atoms): 531 to 1,296 s each on 32 vCPUs (AMD EPYC).", "LDA single point with optical matrix elements, in VASP, 3 runs (140 atoms): 424 to 658 s each on 32 vCPUs (AMD EPYC)."]}